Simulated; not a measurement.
{"formula": "MnRh4Ge2", "space_group": "R-3m", "property": "magnetocrystalline anisotropy and orbital moments", "method": {"name": "r²SCAN with spin–orbit coupling, in the projected form, by second variation, summed by tetrahedra", "program": "dft", "known_error": "On 20 ferromagnetic metals in our tests, given their measured structures and orders, it had the measured easy direction for 16 and the anisotropy constant within a factor of two for 10, but another order can reverse its sign. r²SCAN has no unique form for spins that can tilt. On 60 random magnets with small cells, in the DFT code but with smearing, older PAW data and coarser k-meshes, the spin–orbit part in its multicollinear form, which we trust less, differed from the projected form's by a median of 21%, and had the other sign for 6. In the projected form, second variation came within 10% of self-consistent runs for 56 of the 58 of those that had both."}, "notes": ["The anisotropy is for 0 K, and includes the dipolar energy. We haven't tested the orbital moments against measurements.", "An element's sites are numbered as they come in the structure.", "The remaining notes are on the crystal's structure and ground state.", "r²SCAN can give a metal moments that are too large, or that the real one lacks, and can choose the wrong order."], "values": {"anisotropy_constant_MJ_per_m3": 0.43, "anisotropy_energy_meV_per_magnetic_atom": 0.27, "easy_axis": "c", "direction_is_clear_of_the_k_point_error": true, "orbital_moments_μB": {"spins along c": {"Mn": 0.022, "Rh1": 0.006, "Rh2": 0.002}, "spins along a": {"Mn": 0.024, "Rh1": 0.003, "Rh2": 0.007}}}, "structure": {"cell": {"a": 4.153, "c": 20.403}, "sites": [["Mn", "3a", 0, 0, 0], ["Rh", "6c", 0, 0, 0.1257], ["Rh", "6c", 0, 0, 0.3764], ["Ge", "6c", 0, 0, 0.2466]], "relaxed_in": "r²SCAN", "starting_structure": "a calculated one from the Alexandria database"}, "ground_state": {"method": "r²SCAN", "program": "dft", "energy_above_hull_meV_per_atom": 6, "magnetic_order": "antiferromagnetic"}, "notes_on_the_results": {"notes": ["In the calculated order, spins are parallel out to 7.19 Å, and opposed in all of the Mn–Mn pairs at 7.21 Å and in none at 8.31 Å. The real crystal's pattern can be another.", "Spin–orbit coupling is added to the collinear state by second variation. In r²SCAN the spin moments within atomic spheres are Mn ±3.74, Rh1 ±0.12, Rh2 ±0.28 μB.", "The easy axis is c. Spins at right angles to it, along a, cost 0.270 meV per magnetic atom more, so K = 0.43 MJ/m³, to within about 0.05 from the k-points and how they are summed.", "In meV per magnetic atom, the energy along a less that along c is made of +0.387 from spin–orbit coupling in second variation with smearing, +0.006 from removing the smearing and −0.123 from the dipolar fields between the atoms (without a sample's shape). Half the change in each element's spin–orbit energy is Mn −0.029, Rh +0.420, Ge −0.006. That splits what two elements cause together equally between them, and would add up to the first part if second order were exact.", "Orbital moments are means over a site's atoms, projected on orthogonalised (Löwdin) atomic orbitals, in second variation, and positive where parallel to the atom's spin.", "The dipolar part is summed over the spin density of the run without spin–orbit coupling. It leaves out each atom's field on itself, taking an atom to be all the points that lie nearest to it.", "In its projected form, r²SCAN sees the spin density only along the direction that is being tested, so a tilt of the spins away from that direction has no exchange field.", "The finest k-mesh has 1,568 points. The directions' energies are summed on it by tetrahedra, which have no smearing but converge more slowly with the k-mesh. The density, the spin and orbital moments and the elements' shares have a Gaussian smearing of 0.1 eV. The PAW data and the cutoff, of 528 eV, are the defaults of the DFT code."]}, "run_times": {"this_property": ["r²SCAN single point (14 atoms, 196 k-points, spin-polarised): 17 s on 4 vCPUs (Intel Xeon).", "NumPy and SciPy, dipolar sum over the spin density: 5 s on 4 vCPUs (Intel Xeon).", "r²SCAN single point with force-theorem magnetic anisotropy, continued from the converged state, 2 runs (14 atoms, 196 k-points, spin-polarised): 72 s and 4.5 min (1,568-point k-mesh for the non-self-consistent bands) on 4 vCPUs (Intel Xeon).", "Together these used 24 vCPU-minutes."]}}